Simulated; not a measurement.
{"formula": "Na2CuBr4", "space_group": "C2/m", "property": "effective masses", "method": {"name": "r²SCAN+rVV10 without spin–orbit coupling or phonons, as the bare bands' conductivity masses, averaged over each edge's carriers at 300 K", "program": "The DFT code and BoltzTraP2 26.3.1"}, "notes": ["A carrier's mass is the harmonic mean over directions.", "The distance to the next band is the least at one k-point, among the states within 0.1 eV of the edge.", "The moments are held in their order, which a real crystal may have lost at 300 K. Another order, even of nearly the same energy, can halve or double a heavy mass.", "Values are capped at 50 mₑ. A heavier mass is only rough, and the interpolation's noise can make it far too light.", "The remaining notes are on the crystal's structure and ground state.", "Without a U, the gap in r²SCAN+rVV10 of a compound with moments on an open d shell can be several times too narrow.", "r²SCAN+rVV10 can choose the wrong magnetic order, or give one to a crystal that really has none."], "caution": "Some of these results are doubtful; see the notes after them.", "values": {"electron_mass_mₑ": 10, "electron_masses_by_direction_mₑ": {"along b": 6.2, "at 8° from the normal to the bc plane": 9.0, "at 8° from c": "over 50"}, "electron_density_of_states_mass_mₑ": 6.4, "effective_density_of_conduction_states_at_300_K_per_cm3": 4.1e+20, "distance_to_the_next_conduction_band_of_its_spin_eV": 3.78, "hole_mass_mₑ": 4.2, "hole_masses_by_direction_mₑ": {"along b": 2.8, "at 5° from a": 3.7, "at 5° from the normal to the ab plane": 12}, "hole_density_of_states_mass_mₑ": 3.5, "effective_density_of_valence_states_at_300_K_per_cm3": 1.6e+20, "distance_to_the_next_valence_band_of_its_spin_eV": 0.15}, "structure": {"cell": {"a": 8.27, "b": 11.269, "c": 4.074, "beta": 90.62}, "sites": [["Na", "4e", 0.25, 0.25, 0], ["Cu", "2c", 0, 0, 0.5], ["Br", "4h", 0, 0.2209, 0.5], ["Br", "4i", 0.2293, 0, 0.8794]], "relaxed_in": "r²SCAN+rVV10", "starting_structure": "a calculated one, made by putting other elements into a structure from the Materials Project or the Crystallography Open Database and relaxing it with the learned potential PET-OMat"}, "ground_state": {"method": "r²SCAN+rVV10", "program": "dft", "energy_above_hull_meV_per_atom": 41, "magnetic_order": "antiferromagnetic"}, "notes_on_the_results": {"notes": ["Electrons: 6.23 mₑ along b, 8.97 at 8° from the normal to the bc plane and 50 at 8° from c, with a harmonic mean of 10.3. Their density-of-states mass, with all bands and valleys, is 6.42 mₑ. At the edge's own wavevector, the next band of its spin lies 4.76 eV higher. Among the states within 0.1 eV of the edge, that vertical distance falls to about 3.78 eV.", "The gap of these bands, 0.90 eV, is well under HSE06's, 2.23, but HSE06 can overstate the gaps of such compounds, so either may be the nearer.", "The magnetic cell is twice as large as the crystal's primitive cell. That folds the bands, so the next band can be the same one, brought from another wavevector."], "on_the_method": {"known_error": "We have no test on magnets or on bands as narrow as its electrons' and holes', whose masses depend strongly on the functional, and whose real carriers often hop as small polarons."}}, "run_times": {"this_property": ["r²SCAN+rVV10 single point with band energies, 5 runs (14 atoms, 120 k-points, spin-polarised): from 14 s (bands at 44 k-points) to 79 s (bands at 320 k-points) on 16 vCPUs (Intel Xeon), summing to 3.7 min.", "BoltzTraP2, band interpolation and Boltzmann transport (14 atoms, 8 bands, 295 irreducible k-points): 5 s on 4 vCPUs (AMD EPYC).", "Together these used 60 vCPU-minutes."]}}